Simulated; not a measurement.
{"material": "amorphous SiO₂/largely crystalline HfO₂ with an oxide layer of 75% Li and 25% Y", "family": "dipole layers between amorphous silica and largely crystalline hafnia", "design": {"dopant": "Y", "codopant": "Li", "share": 75}, "added_cations_1e14_per_cm2": {"Li": 5.44, "Y": 1.81}, "method": "Learned potentials made this structure. NEP89 quenched the two films, and PET-MAD relaxed them, and then, with every mass set to 25 u, melted the middle of the stack at 5000 K, held it at 3200 K for 4.5 ps, cooled it to 1400 K in 9 ps and then to 100 K, and relaxed it. r²SCAN at 500 eV (PAW, Γ point, dipole correction) then relaxed it for up to 12 steps, towards 0.12 eV/Å. Atoms tagged 0 stayed where the potentials put them, and those tagged 2 moved as one body. The undoped stacks' and crystalline oxides' values were calculated beforehand in the DFT code, with the same PAW files. A threshold shift is the vacuum step of a blank, which is the same stack with a layer of HfO₂, less this stack's.", "check_against_measurements": "This method missed its check: for six elements, differences between mean shifts were 0.32 V off, where 0.25 was allowed and predicting no change gives 0.44. That supports a large change's direction, and not its size. The other quantities are unchecked. No measured shift was compared for Li. Measured with Y alone, in other stacks: −0.14 V for 0.1 nm of its oxide, and −0.22 V for 0.7 nm (Zheng et al., IEEE Transactions on Electron Devices, 2022).", "limits": "There is no silicon channel, gate metal or fixed charge, and the layer was put at the interface by hand. The potentials have no explicit long-range electrostatics. PET-MAD's energies favour large dipoles more than r²SCAN's do, so it probably exaggerates differences between layers. The slab's free faces can set its gap. The melt's height is fixed by an assumed volume for each oxide, which the added thickness mostly repeats.", "note": "This is one small glass. Its step scatters from glass to glass by 0.6 to 1.2 V, depending on the layer, so only the mean of many is a prediction. A state's shares are as the DFT code divides it among the atoms, and another division would give other shares.", "zero_of_the_shifts": "The blank only adds HfO₂ to HfO₂, which should shift nothing, yet its vacuum step lies 0.26 ± 0.05 V from that of the stack with no layer, for an unknown cause. So the zero of these shifts is unsure by about that much, and those from the blank were mostly more negative than the measured ones.", "threshold_shift_of_all_cells_V": {"mean": -0.751, "standard_error": 0.082, "cells": 127, "mean_from_the_stack_with_no_layer": -0.49}, "r2SCAN": {"vacuum_step_hafnia_less_silica_eV": -1.616, "slab_gap_eV": 3.584, "highest_filled_state_shares": {"O": 0.93, "Si": 0.04, "Hf": 0.01, "Li": 0.02, "Y": 0.0}, "lowest_empty_state_shares": {"O": 0.4, "Si": 0.0, "Hf": 0.6, "Li": 0.0, "Y": 0.0}, "threshold_shift_V": 0.514, "largest_force_left_eV_per_angstrom": 0.086, "dopants": {"Li": {"effective_coordination_number": 2.84, "oxygen_bond_angstrom": 1.935, "share_of_its_oxygens_on_Si": 0.62, "share_of_its_oxygens_on_Hf": 0.44}, "Y": {"effective_coordination_number": 5.44, "oxygen_bond_angstrom": 2.246, "share_of_its_oxygens_on_Si": 0.4, "share_of_its_oxygens_on_Hf": 0.7}}, "Si_O_Si_bridges": 44, "oxygens_on_one_Si": 8, "O_O_bonds": 0}, "structure_from_the_learned_potentials": {"cell_angstrom": [10.5, 10.5, 28.0], "elements": "O Si O Si O O Si Si O Si O Si O O O O Si O O O O Si Si O O O Si O O O O O Si O O O O Si O O O O Si O O Si Si Si O O O Si O O Si O O O O O O Si Si O O O O O Si Si Si Si O O O O O Hf O Hf O Hf O O O O Hf O O O Hf O O O Hf Hf O O O O O Hf O O O Hf O O O O O Hf Hf Hf Hf Hf Hf O O Hf O O O O Hf Hf O Hf O O Hf O Hf O O O O Hf Hf Hf O O O O Li Li Y Li O O Li O O O O Li Y Li", "tags": "11000111100000111010100001100110101010001001010000001100100111111111110012121112111122121221121111122122122212211212212221221212222211112212121111111111111111", "positions_angstrom": [[2.297, 0.474, 13.163], [6.953, 2.401, 11.294], [5.775, 4.204, 5.649], [0.482, 7.724, 6.292], [7.397, 4.171, 7.659], [2.749, 3.729, 10.069], [5.647, 10.416, 10.957], [2.322, 9.364, 12.888], [6.452, 3.562, 12.316], [7.151, 4.893, 6.212], [1.87, 5.605, 8.528], [2.647, 4.184, 8.538], [4.549, 8.046, 6.55], [10.038, 4.964, 7.524], [7.057, 2.787, 9.743], [6.08, 5.705, 10.947], [5.843, 6.948, 10.003], [0.224, 9.252, 5.748], [10.172, 6.729, 12.583], [6.677, 8.81, 7.663], [5.624, 1.465, 11.417], [1.114, 0.074, 6.201], [10.056, 5.0, 5.893], [2.691, 8.866, 8.453], [0.391, 0.531, 7.569], [0.691, 4.422, 11.651], [2.341, 4.284, 11.568], [0.072, 7.45, 7.868], [1.223, 1.496, 5.419], [10.141, 6.11, 10.007], [9.777, 9.946, 11.946], [8.544, 4.627, 5.388], [3.34, 8.898, 10.005], [0.797, 4.043, 5.412], [2.682, 2.928, 12.501], [3.434, 2.932, 5.704], [6.843, 10.278, 9.874], [5.918, 7.465, 7.181], [4.088, 4.281, 7.803], [10.306, 6.548, 5.41], [3.761, 8.934, 13.501], [8.363, 1.619, 7.754], [0.286, 5.98, 8.548], [0.208, 1.846, 12.518], [2.669, 10.062, 6.254], [6.956, 5.119, 12.176], [9.507, 0.617, 8.376], [7.537, 9.067, 9.009], [5.611, 6.534, 8.474], [2.092, 7.518, 6.24], [8.942, 9.605, 8.481], [4.738, 3.371, 6.606], [8.249, 1.661, 11.859], [9.898, 1.149, 9.887], [7.131, 2.637, 8.144], [1.788, 3.089, 7.666], [8.512, 4.916, 11.72], [5.706, 2.26, 7.377], [6.842, 6.506, 6.244], [5.059, 0.808, 14.231], [4.206, 10.256, 10.226], [9.705, 0.967, 11.518], [5.163, 9.744, 13.801], [7.277, 7.792, 9.989], [3.124, 5.539, 12.047], [4.476, 7.775, 10.336], [5.924, 9.587, 12.332], [2.225, 8.935, 11.241], [1.622, 1.963, 13.297], [10.011, 5.528, 11.542], [1.808, 2.898, 6.028], [3.081, 8.616, 6.888], [3.68, 0.107, 16.899], [2.034, 8.952, 22.608], [9.25, 2.579, 18.022], [5.534, 8.95, 22.604], [5.475, 7.894, 18.73], [0.424, 6.516, 18.43], [9.176, 7.846, 18.481], [3.785, 2.552, 22.17], [1.894, 2.518, 17.991], [3.739, 1.529, 18.357], [9.109, 8.552, 15.202], [0.412, 4.835, 17.063], [3.787, 4.022, 20.779], [7.286, 4.02, 20.788], [5.484, 4.104, 17.342], [2.043, 6.509, 22.552], [2.08, 5.416, 19.001], [0.284, 4.025, 20.791], [7.283, 2.548, 22.174], [0.314, 10.431, 17.018], [2.077, 5.362, 14.879], [9.033, 6.508, 22.559], [3.734, 6.675, 18.491], [0.302, 1.365, 18.477], [3.814, 5.264, 16.987], [5.54, 0.128, 18.802], [3.736, 8.1, 16.938], [2.038, 3.7, 22.6], [7.288, 1.295, 20.588], [5.441, 9.286, 17.19], [3.792, 6.55, 20.594], [0.276, 1.299, 20.593], [2.032, 7.912, 18.887], [5.537, 5.139, 21.076], [0.282, 9.27, 20.794], [7.287, 6.548, 20.597], [7.162, 3.009, 16.703], [3.782, 9.27, 20.787], [9.032, 3.699, 22.608], [8.835, 4.394, 16.957], [2.2, 4.01, 16.274], [3.785, 7.801, 22.18], [2.055, 9.202, 17.39], [0.284, 7.803, 22.187], [9.034, 5.14, 21.084], [2.081, 0.129, 18.958], [5.535, 1.256, 22.54], [7.284, 7.8, 22.184], [3.783, 1.295, 20.588], [8.963, 0.166, 18.916], [7.286, 9.267, 20.79], [5.535, 6.506, 22.553], [9.02, 9.3, 17.067], [0.282, 2.552, 22.178], [7.006, 5.587, 16.91], [5.535, 10.384, 21.071], [0.286, 6.551, 20.602], [9.032, 8.951, 22.612], [2.032, 10.387, 21.077], [5.531, 3.698, 22.6], [7.257, 6.838, 18.547], [4.042, 2.786, 16.59], [7.326, 0.223, 16.822], [8.939, 5.355, 18.789], [2.032, 1.26, 22.544], [9.032, 10.388, 21.078], [7.345, 1.518, 18.358], [2.037, 5.141, 21.078], [7.205, 8.197, 17.029], [9.03, 1.257, 22.551], [9.071, 5.555, 15.34], [5.536, 5.371, 18.976], [3.453, 6.063, 13.685], [0.111, 8.328, 11.557], [0.397, 6.738, 14.701], [9.914, 9.44, 13.71], [5.855, 8.92, 15.022], [6.623, 5.93, 13.495], [4.573, 2.22, 12.805], [1.719, 2.445, 14.87], [0.723, 7.731, 16.762], [1.179, 8.636, 13.716], [5.526, 2.632, 18.705], [3.56, 1.304, 15.346], [7.432, 7.086, 15.058], [6.586, 1.395, 15.355]]}, "structure_after_r2SCAN": {"cell_angstrom": [10.5, 10.5, 28.0], "elements": "O Si O Si O O Si Si O Si O Si O O O O Si O O O O Si Si O O O Si O O O O O Si O O O O Si O O O O Si O O Si Si Si O O O Si O O Si O O O O O O Si Si O O O O O Si Si Si Si O O O O O Hf O Hf O Hf O O O O Hf O O O Hf O O O Hf Hf O O O O O Hf O O O Hf O O O O O Hf Hf Hf Hf Hf Hf O O Hf O O O O Hf Hf O Hf O O Hf O Hf O O O O Hf Hf Hf O O O O Li Li Y Li O O Li O O O O Li Y Li", "tags": "11000111100000111010100001100110101010001001010000001100100111111111110012121112111122121221121111122122122212211212212221221212222211112212121111111111111111", "positions_angstrom": [[2.35, 0.427, 13.037], [6.941, 2.332, 11.264], [5.775, 4.204, 5.649], [0.482, 7.724, 6.292], [7.397, 4.171, 7.659], [2.696, 3.711, 10.064], [5.636, 10.402, 10.836], [2.366, 9.308, 12.793], [6.414, 3.479, 12.287], [7.151, 4.893, 6.212], [1.87, 5.605, 8.528], [2.647, 4.184, 8.538], [4.549, 8.046, 6.55], [10.038, 4.964, 7.524], [7.096, 2.789, 9.745], [6.052, 5.625, 10.841], [5.828, 6.939, 9.995], [0.224, 9.252, 5.748], [10.092, 6.779, 12.451], [6.677, 8.81, 7.663], [5.585, 1.437, 11.319], [1.114, 0.074, 6.201], [10.056, 5.0, 5.893], [2.691, 8.866, 8.453], [0.391, 0.531, 7.569], [0.615, 4.41, 11.67], [2.273, 4.28, 11.548], [0.072, 7.45, 7.868], [1.223, 1.496, 5.419], [10.076, 6.07, 9.97], [9.773, 9.872, 11.835], [8.544, 4.627, 5.388], [3.331, 8.863, 9.975], [0.797, 4.043, 5.412], [2.641, 2.917, 12.453], [3.434, 2.932, 5.704], [6.835, 10.33, 9.764], [5.918, 7.465, 7.181], [4.088, 4.281, 7.803], [10.306, 6.548, 5.41], [3.835, 8.883, 13.315], [8.363, 1.619, 7.754], [0.286, 5.98, 8.548], [0.187, 1.767, 12.477], [2.669, 10.062, 6.254], [6.86, 5.041, 12.106], [9.507, 0.617, 8.376], [7.537, 9.067, 9.009], [5.611, 6.534, 8.474], [2.092, 7.518, 6.24], [8.942, 9.605, 8.481], [4.738, 3.371, 6.606], [8.21, 1.569, 11.868], [9.881, 1.173, 9.875], [7.131, 2.637, 8.144], [1.788, 3.089, 7.666], [8.443, 4.895, 11.726], [5.706, 2.26, 7.377], [6.842, 6.506, 6.244], [5.18, 0.69, 14.04], [4.184, 10.228, 10.158], [9.677, 0.908, 11.482], [5.26, 9.634, 13.597], [7.248, 7.812, 10.01], [3.014, 5.578, 11.982], [4.455, 7.741, 10.337], [6.001, 9.502, 12.132], [2.188, 8.896, 11.167], [1.62, 1.886, 13.215], [9.931, 5.509, 11.498], [1.808, 2.898, 6.028], [3.081, 8.616, 6.888], [3.798, -0.12, 16.555], [2.166, 8.673, 22.228], [9.381, 2.337, 17.647], [5.666, 8.671, 22.224], [5.59, 7.643, 18.374], [0.527, 6.282, 18.085], [9.293, 7.585, 18.17], [3.917, 2.274, 21.79], [2.035, 2.302, 17.763], [3.876, 1.29, 18.019], [9.215, 8.363, 14.916], [0.481, 4.636, 16.753], [3.919, 3.743, 20.399], [7.418, 3.742, 20.408], [5.633, 3.854, 16.989], [2.175, 6.23, 22.173], [2.232, 5.132, 18.571], [0.416, 3.746, 20.412], [7.415, 2.269, 21.795], [0.446, 10.219, 16.651], [2.208, 5.185, 14.693], [9.165, 6.229, 22.18], [3.875, 6.448, 18.117], [0.44, 1.137, 18.107], [4.028, 5.077, 16.607], [5.675, -0.119, 18.445], [3.848, 7.869, 16.572], [2.17, 3.422, 22.22], [7.42, 1.017, 20.209], [5.558, 9.049, 16.855], [3.924, 6.272, 20.214], [0.408, 1.02, 20.214], [2.161, 7.652, 18.514], [5.669, 4.861, 20.696], [0.414, 8.992, 20.414], [7.419, 6.27, 20.218], [7.291, 2.765, 16.323], [3.915, 8.992, 20.408], [9.164, 3.421, 22.228], [8.944, 4.162, 16.583], [2.325, 3.864, 16.112], [3.917, 7.523, 21.801], [2.171, 8.97, 17.024], [0.416, 7.525, 21.808], [9.166, 4.862, 20.704], [2.201, -0.137, 18.59], [5.667, 0.978, 22.16], [7.416, 7.522, 21.804], [3.915, 1.017, 20.208], [9.106, -0.081, 18.561], [7.418, 8.989, 20.41], [5.668, 6.228, 22.174], [9.159, 9.071, 16.77], [0.414, 2.274, 21.798], [7.152, 5.352, 16.554], [5.667, 10.105, 20.691], [0.418, 6.272, 20.222], [9.164, 8.673, 22.232], [2.164, 10.109, 20.697], [5.664, 3.42, 22.221], [7.384, 6.584, 18.193], [4.136, 2.575, 16.307], [7.486, 0.004, 16.47], [9.038, 5.089, 18.439], [2.164, 0.982, 22.165], [9.164, 10.109, 20.698], [7.495, 1.281, 17.993], [2.169, 4.862, 20.698], [7.339, 7.98, 16.722], [9.162, 0.979, 22.171], [9.191, 5.34, 14.974], [5.681, 5.112, 18.614], [3.671, 5.91, 13.61], [0.08, 8.288, 11.312], [0.541, 6.547, 14.444], [10.014, 9.273, 13.543], [5.976, 8.753, 14.749], [6.39, 5.836, 13.392], [4.547, 2.177, 12.694], [1.716, 2.305, 14.788], [0.777, 7.532, 16.459], [1.285, 8.568, 13.683], [5.683, 2.383, 18.355], [3.646, 1.122, 15.096], [7.584, 6.914, 14.761], [6.796, 1.222, 15.036]]}, "run_times": ["melt and quench of 2 cells with the learned potential PET-MAD, 64 runs (158 atoms): 1,985 to 5,179 s each on 4 vCPUs (AMD EPYC, Intel Xeon).", "r²SCAN relaxation, 127 runs (158 atoms): 90 to 595 s each on 16 vCPUs (AMD EPYC, Intel Xeon).", "HSE06 single point, 4 runs (158 atoms): 403 to 1,016 s each on 16 vCPUs (AMD EPYC, Intel Xeon)."]}